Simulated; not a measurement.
{"formula": "ZrPdCuAl", "space_group": "P-3m1", "property": "electric field gradients and quadrupole couplings", "method": {"name": "r²SCAN", "program": "our DFT code", "known_error": "In our tests on 74 crystals, 83 quadrupole couplings of various elements lay typically 10% from the measured ones, and within 25% four times in five, though small ones can be far off."}, "notes": ["The gradients are for atoms at rest. Vzz is the tensor's principal value of largest size. A coupling is the size of eQVzz/h, for the isotope's tabulated quadrupole moment Q (Stone, IAEA, INDC(NDS)-0833, 2021). A site's number counts its element's sites in the structure's order.", "The gradient at Pd is what is left of large parts that cancel. In our repeats of gradients over 0.3 × 10²¹ V/m² that passed our other checks, our DFT code's and VASP's sizes differed by over a quarter at 3 of 36 sites of Pd and 12 of 55 of Pt.", "At Zr, Pd, Al1 and Al2, a coarser mesh of k-points may change the gradient by up to a quarter, or by 0.04 × 10²¹ V/m² where it is small."], "structure": {"cell": {"a": 4.245, "c": 8.323}, "sites": [["Zr", "2d", "1/3", "2/3", 0.2442], ["Pd", "2d", "1/3", "2/3", 0.5899], ["Cu", "2d", "1/3", "2/3", 0.9172], ["Al", "1a", 0, 0, 0], ["Al", "1b", 0, 0, 0.5]], "relaxed_in": "r²SCAN", "starting_structure": "a calculated one from the Open Quantum Materials Database"}, "values": {"sites": {"Zr": {"Vzz_1e21_V_per_m2": -5.25, "asymmetry": 0.0, "isotope": "91Zr", "quadrupole_coupling_size_MHz": 22.4, "highest_NQR_line_MHz": 6.71}, "Pd": {"Vzz_1e21_V_per_m2": -2.67, "asymmetry": 0.0, "isotope": "105Pd", "quadrupole_coupling_size_MHz": 42.6, "highest_NQR_line_MHz": 12.8}, "Cu": {"Vzz_1e21_V_per_m2": -0.86, "asymmetry": 0.0, "Vzz_axis": "along c (along its bonds to Pd and Zr)", "isotope": "63Cu", "quadrupole_coupling_size_MHz": 4.57, "highest_NQR_line_MHz": 2.28}, "Al1": {"Vzz_1e21_V_per_m2": 2.01, "asymmetry": 0.0, "isotope": "27Al", "quadrupole_coupling_size_MHz": 7.11, "highest_NQR_line_MHz": 2.13}, "Al2": {"Vzz_1e21_V_per_m2": 4.32, "asymmetry": 0.0, "isotope": "27Al", "quadrupole_coupling_size_MHz": 15.3, "highest_NQR_line_MHz": 4.59}}}, "ground_state": {"method": "r²SCAN", "program": "our DFT code", "energy_above_hull_meV_per_atom": 28, "magnetic_order": "none"}, "notes_on_the_results": {"notes": ["By Löwdin's projections, Cu's d orbitals hold 9.66 electrons, and dxy + dx²−y² − (dxz + dyz)/2 − dz² is +0.01, with z along the axis of Vzz. These counts move charge from anions to cations, so they compare only between sites with like neighbours, and to about 0.03 electron. A positive imbalance makes Vzz more positive, but uneven p orbitals, which aren't counted, often outweigh it."]}, "run_times": {"this_property": ["Our DFT code, r²SCAN single point with electric field gradients, 2 runs (8 atoms): 10 s (1,800 k-points) and 23 s (3,630 k-points) on 16 vCPUs (Intel Xeon).", "Our DFT code, r²SCAN single point (8 atoms, 882 k-points): 32 s on 4 vCPUs (Intel Xeon).", "Together these used 11 vCPU-minutes."]}}